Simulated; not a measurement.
{"formula": "RbNaTcCl6", "space_group": "P-31c", "property": "magnetic ground state among collinear orders", "method": {"name": "r²SCAN+rVV10", "program": "dft", "known_error": "On insulators without a U in our tests, it told rightly whether a magnet has a net moment or is an antiferromagnet in 124 of 135, missed measured ordered moments by 0.4 μB on average, and gave an order to 9 of 22 that really have none. Its competing phases and elements may have used any of our builds. Put on one zero, their energies agreed within 0.13 meV per atom in nine of ten, but about one magnetic run in fifty ended in another state."}, "notes": ["The moments are spins alone, and a site's is that within a sphere whose radius is about 0.4 of its atom's shortest bond. That holds only a third to three quarters of a 4d or 5d ion's spin.", "Without a U, the gap in r²SCAN+rVV10 of a compound with moments on an open d shell can be several times too narrow.", "The nearest spins form triangles, whose three spins can't all be opposed. So a non-collinear order, which this search leaves out, may be lower."], "caution": "Some of these results are doubtful; see the notes after them.", "structure": {"cell": {"a": 6.774, "c": 13.61}, "sites": [["Rb", "2b", 0, 0, 0], ["Na", "2c", "1/3", "2/3", 0.25], ["Tc", "2d", "2/3", "1/3", 0.25], ["Cl", "12i", 0.0433, 0.3897, 0.6488]], "relaxed_in": "r²SCAN+rVV10", "starting_structure": "a calculated one from the Alexandria database"}, "values": {"magnetic_order": "antiferromagnetic", "kind_of_order_is_decided_in_this_method": true, "net_moment_μB_per_formula_unit": 0.0, "site_moments_μB": {"Tc": [2.07, -2.07], "Cl": [0.05, -0.05]}, "list_of_orders": [{"order": "the ground state's order (spins opposed in 2/3 of the Tc–Tc pairs at 6.77 Å and 1/3 at 7.85 Å)", "energy_meV_per_magnetic_atom": -2.2}, {"order": "spins opposed in 2/3 of the Tc–Tc pairs at 6.77 Å and 2/3 at 7.85 Å", "energy_meV_per_magnetic_atom": -2.1}, {"order": "spins opposed in 2/3 of the Tc–Tc pairs at 6.77 Å and half at 7.85 Å", "energy_meV_per_magnetic_atom": -2.1}, {"order": "spins opposed in none of the Tc–Tc pairs at 6.77 Å and all at 7.85 Å", "energy_meV_per_magnetic_atom": -0.6}, {"order": "parallel spins", "energy_meV_per_magnetic_atom": 0}]}, "ground_state": {"method": "r²SCAN+rVV10", "program": "dft", "energy_above_hull_meV_per_atom": 65}, "notes_on_the_results": {"notes": ["By their coarse meshes of k-points, the list's energies can be several meV off.", "Spins are opposed in 2/3 of the Tc–Tc pairs at 6.77 Å and in 1/3 at 7.85 Å. The spins form (100) layers 2.0 to 3.9 Å apart, two up and two down. With its spins parallel, the net moment is 3.00 μB per formula unit, which counts the spin outside the spheres too.", "This is the lowest state found from seven collinear starts. The list's distances and energies, per Tc, are from rougher runs with fewer k-points, on the structure relaxed from parallel spins. With the full k-points, and relaxed only where that promised a gain, this state lies 2.0 meV per Tc below parallel spins. Relaxing this order promised next to no gain, so its structure is the one to which the parallel start relaxed. The list leaves out further states, from −0.2 up."]}}